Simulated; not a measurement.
{"formula": "CaAg8Bi3", "space_group": "P3m1", "property": "electric field gradients and quadrupole couplings", "method": {"name": "r²SCAN", "program": "dft", "known_error": "In our tests on 74 crystals, 83 quadrupole couplings of various elements lay typically 10% from the measured ones, and within 25% four times in five, though small ones can be far off."}, "notes": ["The gradients are for atoms at rest. Vzz is the tensor's principal value of largest size. A coupling is the size of eQVzz/h, for the isotope's tabulated quadrupole moment Q (Stone, IAEA, INDC(NDS)-0833, 2021, and for Bi arXiv:2503.19488). A site's number counts its element's sites in the structure's order. The gradients are calculated with harder PAW data than usual, which can change the gradients at elements other than Bi by about a tenth.", "Spin–orbit coupling is left out, which can move the gradients at and beside Bi. In our tests it moved some heavy elements' by next to nothing, and Bi's in Bi₂Se₃ by over half."], "caution": "Some of these results are doubtful; see the notes after them.", "structure": {"cell": {"a": 5.698, "c": 9.248}, "sites": [["Ca", "1a", 0, 0, 0], ["Ag", "1b", "1/3", "2/3", 0.0603], ["Ag", "1b", "1/3", "2/3", 0.5602], ["Ag", "3d", 0.1651, 0.8349, 0.3117], ["Ag", "3d", 0.5011, 0.4989, 0.8116], ["Bi", "1a", 0, 0, 0.622], ["Bi", "1c", "2/3", "1/3", 0.1099], ["Bi", "1c", "2/3", "1/3", 0.518]], "relaxed_in": "r²SCAN", "starting_structure": "a calculated one from the Alexandria database"}, "values": {"sites": {"Ca": {"Vzz_1e21_V_per_m2": -0.69, "asymmetry": 0.0, "isotope": "43Ca", "quadrupole_coupling_size_MHz": 0.685, "highest_NQR_line_MHz": 0.147}, "Ag1": {"Vzz_1e21_V_per_m2": -8.51, "asymmetry": 0.0}, "Ag2": {"Vzz_1e21_V_per_m2": -8.11, "asymmetry": 0.0}, "Ag3": {"Vzz_1e21_V_per_m2": -9.6, "asymmetry": 0.01}, "Ag4": {"Vzz_1e21_V_per_m2": -7.82, "asymmetry": 0.75}, "Bi1": {"Vzz_1e21_V_per_m2": -34.9, "asymmetry": 0.0, "Vzz_axis": "along c (towards a neighbouring Ca)", "isotope": "209Bi", "quadrupole_coupling_size_MHz": 356, "highest_NQR_line_MHz": 59.3}, "Bi2": {"Vzz_1e21_V_per_m2": 19.2, "asymmetry": 0.0, "Vzz_axis": "along c", "isotope": "209Bi", "quadrupole_coupling_size_MHz": 196, "highest_NQR_line_MHz": 32.6}, "Bi3": {"Vzz_1e21_V_per_m2": -18.8, "asymmetry": 0.0, "Vzz_axis": "along c", "isotope": "209Bi", "quadrupole_coupling_size_MHz": 192, "highest_NQR_line_MHz": 32.0}}}, "ground_state": {"method": "r²SCAN", "program": "dft", "energy_above_hull_meV_per_atom": 98, "magnetic_order": "none"}, "notes_on_the_results": {"notes": ["By Löwdin's projections, Bi1's p orbital along the axis of Vzz holds 1.31 electrons, and the two across it 1.10 each on average; Bi2's p orbital along the axis of Vzz holds 1.18 electrons, and the two across it 1.28 each on average; Bi3's p orbital along the axis of Vzz holds 1.21 electrons, and the two across it 1.09 each on average. These counts move charge from anions to cations, so they compare only between sites with like neighbours, and to about 0.03 electron. In our tests such counts followed large changes of a gradient, but not always those of about 10%.", "At Ca, Ag1, Ag2, Ag3 and Ag4, a coarser mesh of k-points may change the gradient by up to a quarter, or by 0.04 × 10²¹ V/m² where it is small."]}, "run_times": {"this_property": ["r²SCAN single point with electric field gradients (12 atoms, 847 k-points, 800 eV cutoff): 71 s on 16 vCPUs (AMD EPYC).", "r²SCAN single point with electric field gradients (12 atoms, 450 k-points, 800 eV cutoff): 3.2 min on 4 vCPUs (Intel Xeon).", "r²SCAN single point (12 atoms, 450 k-points): 92 s on 4 vCPUs (Intel Xeon).", "Together these used 38 vCPU-minutes."]}}